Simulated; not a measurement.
{"conductor": "W (bcc)", "boundary": "Σ3 (22-1)/(001)[1-10] asymmetric tilt boundary", "disorientation_deg": 60.0, "series": ["The resistance of grain boundaries in W (bcc): the misorientation of the (111) twin, on other planes through [1-10]", "The resistance of the Σ3 (22-1)/(001)[1-10] asymmetric tilt boundary in cubic conductors"], "method": "Landauer transmission at zero bias between two semi-infinite perfect crystals, from plane-wave PAW DFT in our DFT code, in r²SCAN, PBEsol, LAK (the meta-GGA of Lebeda, Aschebrock and Kümmel) and PBEsol+SOC (with spin–orbit coupling), all on one structure. The junction's potential comes from a slab of 95 atoms, with about 15 Å or more of each crystal, k-points that span 38 Å or more, a Gaussian smearing of 0.1 eV and no search for lower electronic states. Each crystal's potential comes from a bulk run of its own. The plane waves fade out smoothly around 330 eV in r²SCAN, 330 eV in PBEsol, 570 eV in LAK and 330 eV in PBEsol+SOC. The conductance per area, G, is averaged over the electrons' energies at 300 K, with the atoms at rest, and is summed over 610 inequivalent k-points in r²SCAN, which the program refined. With G₁ and G₂ the perfect crystals' ballistic conductances, the specific resistance is 1/G − (1/G₁ + 1/G₂)/2, a formula that takes the arriving electrons' directions to be randomised. 1 fΩ m² is 10⁻¹⁵ Ω m². In r²SCAN, PBEsol, LAK and PBEsol+SOC we left out the program's second self-consistent run, at 300 K and on refined k-points.", "structure_found_by": "The clean boundary is flat, ordered and at 0 K. 1,620 trials on interatomic potentials, ranked by the learned potential PET-MAD, proposed its forms. r²SCAN relaxed the best in a periodic bicrystal, whose boundaries are about 15 Å apart, and this is the lowest that ended soundly, or the simplest that ties with it. It was then set between two perfect crystals at r²SCAN's lattice, which were held at the offset of that bicrystal's grains, and r²SCAN relaxed the 21 Å between them again, in a slab with about 7 Å or more of each.", "tests": "On 15 ordered grain boundaries in 11 conductors, 25 Å of each crystal in the slab changed the resistance by at most 0.5%. Relaxing a region about 10 Å thicker around each of those boundaries changed its resistance by at most 2%. As a second code, SIESTA with TBtrans repeated 200 of our smaller ordered boundaries in PBEsol, on the same structures and by the same formula. Of those, 95 had a guest, and 183 were drawn at random. It gave no result on 2 more. Our DFT code's whole resistance differed from SIESTA's by a median 1.3%, and by at most 20%.", "lab_check": "This method missed its lab check. As a share of what measured polycrystals show for each boundary crossed, which is itself uncertain by up to twofold, the median resistance of clean coincidence boundaries was about 90% in Al, 20% in Cu and 20% in Ni. Against less certain measurements it was about 50% in Au and 80% in Mo. Aluminium's coherent twin resisted 9 times as much as in its one measurement, in each of two programs. Earlier studies by this method missed too, as real boundaries in bulk metals resisted more than the calculated ones.", "doubts": ["Some of these results are doubtful; see the notes after them."], "results": {"r²SCAN": {"specific_resistance_fOhm_m2": 1.63, "conductance_per_fOhm_m2": 0.3576, "perfect_crystal's_ballistic_conductance_per_fOhm_m2": {"lower grain": 0.833, "upper grain": 0.882}, "percent_of_channels_reflected": {"lower grain": 57.1, "upper grain": 59.5}, "percent_that_must_reflect_for_want_of_a_channel_at_the_same_wavevector_of_this_cell": {"lower grain": 13.0, "upper grain": 18.0}, "program's_estimate_of_the_k_sum's_error_in_the_conductance_percent": 0.9}, "PBEsol": {"specific_resistance_fOhm_m2": 1.49, "conductance_per_fOhm_m2": 0.3917, "perfect_crystal's_ballistic_conductance_per_fOhm_m2": {"lower grain": 0.919, "upper grain": 0.963}, "percent_of_channels_reflected": {"lower grain": 57.4, "upper grain": 59.3}, "percent_that_must_reflect_for_want_of_a_channel_at_the_same_wavevector_of_this_cell": {"lower grain": 13.0, "upper grain": 17.0}, "program's_estimate_of_the_k_sum's_error_in_the_conductance_percent": 0.8}, "LAK": {"specific_resistance_fOhm_m2": 1.96, "conductance_per_fOhm_m2": 0.3034, "perfect_crystal's_ballistic_conductance_per_fOhm_m2": {"lower grain": 0.725, "upper grain": 0.78}, "percent_of_channels_reflected": {"lower grain": 58.1, "upper grain": 61.1}, "percent_that_must_reflect_for_want_of_a_channel_at_the_same_wavevector_of_this_cell": {"lower grain": 12.0, "upper grain": 18.0}, "program's_estimate_of_the_k_sum's_error_in_the_conductance_percent": 1.0}, "PBEsol+SOC": {"specific_resistance_fOhm_m2": 1.78, "conductance_per_fOhm_m2": 0.3301, "perfect_crystal's_ballistic_conductance_per_fOhm_m2": {"lower grain": 0.781, "upper grain": 0.816}, "percent_of_channels_reflected": {"lower grain": 57.7, "upper grain": 59.5}, "percent_that_must_reflect_for_want_of_a_channel_at_the_same_wavevector_of_this_cell": {"lower grain": 15.0, "upper grain": 19.0}, "program's_estimate_of_the_k_sum's_error_in_the_conductance_percent": 0.8}}, "range_across_methods_as_percent_of_their_mean": 27.7, "resistivity_that_one_such_boundary_across_a_line_every_10_nm_would_add_uOhm_cm": {"r²SCAN": 16.3, "PBEsol": 14.9, "LAK": 19.6, "PBEsol+SOC": 17.8}, "copper_calculated_likewise": {"boundary": "Σ5 (210)[001] symmetric tilt boundary", "specific_resistance_fOhm_m2": {"r²SCAN": 0.142, "PBEsol": 0.14, "LAK": 0.146}, "this_boundary's_over_that": {"r²SCAN": 11, "PBEsol": 11, "LAK": 13}}, "the_boundary": {"about": "In r²SCAN, for the clean boundary in the periodic bicrystal. A bond joins atoms within 3.83 Å. An atom is disturbed if its neighbours lie, as a root mean square, over a tenth of the shortest bond from their places in either grain.", "lattice_constants_A": [3.169, 3.169, 3.169], "energy_J_m2": 1.792, "excess_volume_A3_per_A2": 0.19, "repeat's_area_A2": 30.1, "the_boundary's_plane_is": "no mirror or glide plane", "disturbed_atoms_per_nm2": 29.9, "net_bonds_missing_per_nm2": 13.3, "shortest_distances_A": {"bicrystal": {"W–W": 2.54}, "bulk": {"W–W": 2.74}}}, "its_electrons": {"method": "r²SCAN", "percent_reflected_at_0.15_eV_below_the_Fermi_level_at_it_and_0.15_eV_above": [58, 58, 60], "least_and_most_Bader_charge_e": {"between_the_crystals": {"W": [-0.14, 0.11]}, "in_the_lower_crystal": {"W": 0.01}}}, "structure": {"repeat_in_the_plane_A": [[4.4816, 0.0, 0.0], [-2.2408, 6.7224, 0.0]], "lower_crystal": {"fills_the_heights_below_A": 3.164, "vectors_A": [[-4.4816, 0.0, 0.0], [2.2408, -6.7224, 0.0], [-2.2408, 1.4939, 0.5282]], "atoms_A": [["W", 2.241, 6.722, 6.598]]}, "atoms_between_A": [["W", 0.0, 4.483, 3.431], ["W", 2.241, 5.971, 3.955], ["W", 2.241, 0.743, 4.479], ["W", 0.0, 2.234, 5.008], ["W", 2.241, 3.727, 5.537], ["W", 0.0, 5.221, 6.066], ["W", 0.0, -0.005, 6.596], ["W", 2.241, 1.491, 7.124], ["W", 0.0, 2.985, 7.652], ["W", 2.241, 4.479, 8.186], ["W", 0.0, 5.974, 8.709], ["W", 0.0, 0.743, 9.239], ["W", 2.241, 2.241, 9.768], ["W", 0.0, 3.732, 10.278], ["W", 2.241, 5.217, 10.823], ["W", 2.241, 0.004, 11.332], ["W", 0.0, 1.469, 11.867], ["W", 2.241, 2.969, 12.438], ["W", 0.0, 4.544, 12.871], ["W", 2.241, 5.964, 13.456], ["W", 2.241, 0.66, 14.051], ["W", 0.0, 2.486, 14.374], ["W", 0.0, 5.024, 15.694], ["W", 2.241, 2.765, 15.818], ["W", 0.0, 0.442, 15.881], ["W", 2.241, 4.961, 17.334], ["W", 2.241, 0.496, 17.355], ["W", 0.0, 2.752, 17.363], ["W", 2.241, 2.746, 18.945], ["W", 0.0, 4.983, 18.942], ["W", 0.0, 0.499, 18.95], ["W", 2.241, 4.979, 20.517], ["W", 2.241, 0.496, 20.524], ["W", 0.0, 2.742, 20.528], ["W", 2.241, 2.744, 22.103], ["W", 0.0, 0.502, 22.107], ["W", 0.0, 4.984, 22.104], ["W", 2.241, 4.984, 23.691], ["W", 0.0, 2.742, 23.695], ["W", 2.241, 0.502, 23.693]], "upper_crystal": {"fills_the_heights_above_A": 24.48, "vectors_A": [[-2.2408, -2.2408, 0.0], [2.2408, -2.2408, 0.0], [0.0, 2.2408, 1.5845]], "atoms_A": [["W", 0.0, 7.224, 20.518]]}}, "notes_on_the_results": {"doubts": ["In the transmission's longer slab r²SCAN leaves a force of 0.13 eV/Å on a relaxed atom."]}, "run_times": ["r²SCAN relaxation between two leads, in our DFT code (65 atoms): 47 s on 32 vCPUs (AMD EPYC).", "r²SCAN transmission in our DFT code (95 atoms): 1,354 s on 32 vCPUs (AMD EPYC 9755).", "PBEsol transmission in our DFT code (95 atoms): 1,412 s on 32 vCPUs (AMD EPYC 9755).", "LAK transmission in our DFT code (95 atoms): 1,534 s on 32 vCPUs (Intel Xeon).", "PBEsol+SOC transmission in our DFT code (95 atoms): 379 s on one H100."]}